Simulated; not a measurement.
{"property": "binding energies and charge levels of a defect pair", "host": "α-quartz SiO₂", "formula": "SiO2", "space_group": "P3_221", "defect": "C on a site of Si next to Mg on a site of Si", "symbol": "C_Si–Mg_Si", "method": "The defects' values and the gaps are calculated by DFT, and not measured. The main ones are the hybrid HSE06's, with PBE0's and r²SCAN's beside them where those were obtained. The program is the DFT code, a plane-wave PAW code, at 420 eV, with one mean-value k-point in each supercell. In every functional the cell is held at r²SCAN's lattice, and the host's sites and the distances between them are r²SCAN's. At each charge r²SCAN relaxed many starts in the small cell (sites, bonds made or broken, spins and random moves), and the best of those in the main cell. HSE06 then relaxed the best few at the charges that might be stable, with further starts where a carrier might settle on one atom. PBE0, whose gap is wider, relaxed HSE06's lowest states again. Charged cells have Kumagai and Oba's correction (Phys. Rev. B 89, 195205), by our own code, with the static permittivity. Band edges are the perfect crystal's in the same functional, a hybrid's from a coarse mesh plus r²SCAN's change to a fine one, and they aren't shifted to the measured gap. As a check of the size, r²SCAN's lowest structures were relaxed again in the large cell. There is no spin–orbit coupling, dispersion term or vibrational energy. Each run's spin is collinear and fixed. Open shells with no net spin were tried only on dangling bonds in a covalent crystal, or where some moments had turned over by themselves. Holes on separate anions were mostly tried only with parallel spins, so their net spin is undecided.", "known_error": "Against 60 measured levels of pairs, most of them in Si and none a deep one in an oxide, this method's HSE06 missed by 0.09 eV on average and by at most 0.42, so close levels or spins may be in the wrong order, and 14 of the 60 came out metastable or at or beyond a band's edge. Against 18 measured binding energies HSE06 missed by 0.21 eV on average and by at most 0.74, nearly always binding too strongly. Other functionals' values weren't checked against measurements. Levels in wide-gap oxides and nitrides are probably less sure, since they move with the share of exact exchange. The large cell moved about 95% of r²SCAN's levels and bindings by 0.09 eV or less, though it tends to move a layered host's further. Searching 61 defects again, with three times the random moves, found a lower state in HSE06 for 5 of them, by 0.2 to 0.5 eV, and at 7 of 183 stable charges.", "definitions": "The two parts are nearest neighbours of their kinds of site, and an interstitial lies beside its partner or on an atom beside it. A binding energy is the separate parts' energy less the pair's, so it's positive where they attract. At a fixed charge the parts share it in the cheapest way that their counted states allow, which may leave a hole (h⁺) or an electron (e⁻) to the crystal. At a given Fermi level each has its own stable charge, and electrons come and go at that level. A neutral defect is the lowest of its neutral state and its charged ones with their carriers given to the crystal, at the band's edge or self-trapped. Each charge has the lowest sites, shape and spin that were found for it, so a level may join states on unlike sites. Levels are thermodynamic. Stable charges, structures and unlabelled values are HSE06's. A level at or just beyond an edge is of a localised state, and may lie inside the real gap, above all where HSE06's is too narrow. Another functional's values are for the same charges, from its own valence band, and may lie outside its own gap. They're left out where no such state was obtained in it, or its lowest isn't counted. A state isn't counted if a carrier has over 30% of its weight spread on the far half of the atoms, so shallow, hydrogen-like levels are missing, and such a donor or acceptor shows as charged across the gap. Nor is one in which the host breaks down at an extreme charge, by joining its anions with more holes than the parts bring or by further atoms leaving their sites, though most that have a milder charge's shape do count, as do most pairs with v_O at +2. Such states weren't searched in full. A state's energy is its cell's less the perfect cell's, with its electrons exchanged at the valence band's top and no reservoir for its atoms. Its nearest atoms are in Å from its middle. An atom's moment is the spin in its share of the cell, which can be a neighbour's dangling bond's. A small v is a vacancy.", "notes_with_values_in_HSE06_unless_they_name_another_method": ["Some of these results are doubtful; see the notes after them."], "band_gap_eV": {"HSE06": 7.78, "PBE0": 8.55, "r2SCAN": 6.6}, "binding_energies": {"at_fixed_charge": [{"reaction": "C_Si(+1) + Mg_Si(+1) → C_Si–Mg_Si(+2)", "doubt": "Undecided, since in HSE06 it would move by +0.3 eV with the rearranged states that aren't counted.", "binding_eV": {"HSE06": 1.28, "r2SCAN": 1.35, "r2SCAN_in_the_large_cell": 1.32}}, {"reaction": "C_Si(0) + Mg_Si(+1) → C_Si–Mg_Si(+1)", "doubt": "Undecided, since in HSE06 it would move by +0.8 eV with the rearranged states that aren't counted.", "binding_eV": {"HSE06": 1.59, "r2SCAN": 1.66, "r2SCAN_in_the_large_cell": 1.59}}, {"reaction": "C_Si(0) + Mg_Si(0) → C_Si–Mg_Si(0)", "binding_eV": {"HSE06": 1.53, "PBE0": 1.53, "r2SCAN": 1.37, "r2SCAN_in_the_large_cell": 1.28}}, {"reaction": "C_Si(0) + Mg_Si(-1) → C_Si–Mg_Si(-1)", "binding_eV": {"HSE06": 1.17, "PBE0": 1.18, "r2SCAN": 0.94, "r2SCAN_in_the_large_cell": 0.82}}, {"reaction": "C_Si(0) + Mg_Si(-2) → C_Si–Mg_Si(-2)", "binding_eV": {"HSE06": 0.89, "PBE0": 0.89, "r2SCAN": 0.9, "r2SCAN_in_the_large_cell": 0.85}}], "by_fermi_level_in_HSE06": [{"fermi_level": "the valence band's top", "reaction": "C_Si(+1) + Mg_Si(+1) → C_Si–Mg_Si(+2)", "doubt": "Undecided, since in HSE06 it would move by -0.4 eV with the rearranged states that aren't counted.", "binding_eV": {"HSE06": 1.28}}, {"fermi_level": "mid-gap", "reaction": "C_Si(0) + Mg_Si(-2) → C_Si–Mg_Si(-2)", "binding_eV": {"HSE06": 0.89}}, {"fermi_level": "the conduction band's bottom", "reaction": "C_Si(-2) + Mg_Si(-2) → C_Si–Mg_Si(-2) + 2 e⁻", "doubt": "Undecided, since in HSE06 it would move by -0.5 eV with the rearranged states that aren't counted.", "binding_eV": {"HSE06": 0.56}}], "between_neutral_defects_in_HSE06": {"binding_eV": {"HSE06": 1.53}, "with_their_carriers_in_the_crystal": []}}, "stable_charges_in_HSE06": [2, 1, 0, -1, -2], "charge_transition_levels": [{"transition": "(+2/+1)", "above_valence_band_eV": {"HSE06": 0.5, "PBE0": 0.89, "r2SCAN": -0.26, "r2SCAN_in_the_large_cell": -0.24}, "below_conduction_band_in_HSE06_eV": 7.29}, {"transition": "(+1/0)", "above_valence_band_eV": {"HSE06": 1.23, "PBE0": 1.62, "r2SCAN": 0.45, "r2SCAN_in_the_large_cell": 0.46}, "below_conduction_band_in_HSE06_eV": 6.56}, {"transition": "(0/-1)", "above_valence_band_eV": {"HSE06": 2.5, "PBE0": 2.89, "r2SCAN": 1.63, "r2SCAN_in_the_large_cell": 1.64}, "below_conduction_band_in_HSE06_eV": 5.28}, {"transition": "(-1/-2)", "above_valence_band_eV": {"HSE06": 3.3, "PBE0": 3.7, "r2SCAN": 2.49, "r2SCAN_in_the_large_cell": 2.42}, "below_conduction_band_in_HSE06_eV": 4.48}], "parts_alone": {"C_Si": {"stable_charges_in_HSE06": [1, 0, -2], "charge_transition_levels": [{"transition": "(+1/0)", "above_valence_band_eV": {"HSE06": 0.8, "PBE0": 1.2, "r2SCAN": 0.06, "r2SCAN_in_the_large_cell": 0.04}, "below_conduction_band_in_HSE06_eV": 6.98}, {"transition": "(0/-2)", "above_valence_band_eV": {"HSE06": 7.62, "PBE0": 8.01, "r2SCAN": 6.61, "r2SCAN_in_the_large_cell": 6.65}, "below_conduction_band_in_HSE06_eV": 0.16}], "levels_of_metastable_charges_between": [{"transition": "(-1/-2)", "above_valence_band_eV": {"HSE06": 7.36, "PBE0": 7.76, "r2SCAN": 6.46, "r2SCAN_in_the_large_cell": 6.46}, "below_conduction_band_in_HSE06_eV": 0.42}]}, "Mg_Si": {"stable_charges_in_HSE06": [1, 0, -1, -2], "charge_transition_levels": [{"transition": "(+1/0)", "above_valence_band_eV": {"HSE06": 1.17, "r2SCAN": 0.16, "r2SCAN_in_the_large_cell": 0.15}, "below_conduction_band_in_HSE06_eV": 6.62}, {"transition": "(0/-1)", "above_valence_band_eV": {"HSE06": 2.14, "PBE0": 2.54, "r2SCAN": 1.19, "r2SCAN_in_the_large_cell": 1.19}, "below_conduction_band_in_HSE06_eV": 5.65}, {"transition": "(-1/-2)", "above_valence_band_eV": {"HSE06": 3.03, "PBE0": 3.41, "r2SCAN": 2.46, "r2SCAN_in_the_large_cell": 2.44}, "below_conduction_band_in_HSE06_eV": 4.76}]}}, "states": [{"method": "HSE06", "charge": 3, "stable_for_fermi_levels_eV": null, "net_spin_μB": 3, "structure": "One O lies between the sites, with 1 C at 1.30 Å and 1 O at 1.41 Å. One C lies 0.78 Å from a 4-fold site of Si, with 3 O at 1.25 to 1.30 Å. One Mg lies between the sites, with 5 O at 1.98 to 2.19 Å. A 4-fold site of Si is empty, 3.81 Å from the O, 3.54 Å from the C and 1.80 Å from the Mg. A 2-fold site of O is empty, 2.22 Å from the O, 2.24 Å from the C and 3.36 Å from the Mg. The two empty sites are 1.62 Å apart. Its largest moments, in μB, are 0.90 on O, 0.88 on O and 0.86 on O.", "energy_eV": {"HSE06": -890.593}, "of_which_Kumagai_Oba_correction_eV": 2.773}, {"method": "HSE06", "charge": 2, "stable_for_fermi_levels_eV": [0.0, 0.5], "net_spin_μB": 2, "structure": "One O lies between the sites, with 1 C at 1.30 Å and 1 O at 1.41 Å. One C lies 0.78 Å from a 4-fold site of Si, with 3 O at 1.25 to 1.30 Å. One Mg lies between the sites, with 5 O at 1.88 to 2.34 Å. A 4-fold site of Si is empty, 3.85 Å from the O, 3.53 Å from the C and 1.71 Å from the Mg. A 2-fold site of O is empty, 2.26 Å from the O, 2.24 Å from the C and 3.29 Å from the Mg. The two empty sites are 1.62 Å apart. Its largest moments, in μB, are 0.88 on O, 0.50 on O and 0.47 on O.", "energy_eV": {"HSE06": -891.104}, "of_which_Kumagai_Oba_correction_eV": 1.142, "nearest_atoms": ["O -1.52 0.70 -1.75", "C -1.80 -0.33 -1.01", "Mg 2.14 -0.92 1.95", "O -1.38 -1.41 -1.47", "O -2.39 -0.27 0.10", "O -2.20 1.87 -1.34", "O 1.51 0.90 2.16", "O 2.58 -0.22 0.27", "O 0.25 -1.48 1.59", "O 3.64 -0.77 3.38"], "next_state_found": {"method": "HSE06", "higher_by_eV": {"HSE06": 0.05}, "net_spin_μB": 2, "structure": "One C lies 0.80 Å from a 4-fold site of Si, with 3 O at 1.26 to 1.30 Å. One Mg lies between the sites, with 5 O at 1.87 to 2.34 Å. One O lies 0.87 Å from a 2-fold site of O, with 1 C at 1.30 Å and 1 O at 1.40 Å. A 4-fold site of Si is empty, 3.79 Å from the C, 1.71 Å from the Mg and 3.86 Å from the O. A 2-fold site of O is empty, 2.33 Å from the C, 3.29 Å from the Mg and 2.37 Å from the O. The two empty sites are 1.62 Å apart. Its largest moments, in μB, are 0.89 on O, 0.49 on O and 0.48 on O."}}, {"method": "HSE06", "charge": 1, "stable_for_fermi_levels_eV": [0.5, 1.23], "net_spin_μB": 1, "structure": "One O lies 0.99 Å from a 4-fold site of Si, with 1 C at 1.31 Å and 1 O at 1.41 Å. One C lies 0.77 Å from a 4-fold site of Si, with 3 O at 1.25 to 1.31 Å. One Mg lies between the sites, with 4 O at 1.84 to 2.18 Å. A 4-fold site of Si is empty, 3.76 Å from the O, 3.51 Å from the C and 1.51 Å from the Mg. A 2-fold site of O is empty, 2.17 Å from the O, 2.22 Å from the C and 3.09 Å from the Mg. The two empty sites are 1.62 Å apart. Its largest moments, in μB, are 0.64 on O and 0.31 on O.", "energy_eV": {"HSE06": -890.609}, "of_which_Kumagai_Oba_correction_eV": 0.242, "nearest_atoms": ["O -1.43 0.68 -1.70", "C -1.77 -0.36 -1.00", "Mg 1.99 -0.84 1.87", "O -1.39 -1.45 -1.49", "O -2.38 -0.30 0.10", "O -2.10 1.85 -1.30", "O 1.45 1.05 2.12", "O 2.76 -0.04 0.39", "O 0.42 -1.74 1.59", "O 3.59 -0.79 3.34"], "next_state_found": {"method": "HSE06", "higher_by_eV": {"HSE06": 0.05}, "net_spin_μB": 1, "structure": "One Mg lies between the sites, with 4 O at 1.87 to 2.12 Å. One C lies 0.95 Å from a 4-fold site of Si, with 3 O at 1.23 to 1.30 Å. A 4-fold site of Si is empty, 1.40 Å from the Mg and 3.41 Å from the C. Those two atoms are 2.78 Å apart. Of the host's other atoms, these have drawn together: O–O from 2.65 to 1.45 Å. Its largest moments, in μB, are 0.89 on O."}}, {"method": "HSE06", "charge": 0, "stable_for_fermi_levels_eV": [1.23, 2.5], "net_spin_μB": 0, "structure": "One Mg lies between the sites, with 4 O at 1.91 to 2.09 Å. One C lies 0.93 Å from a 4-fold site of Si, with 3 O at 1.22 to 1.31 Å. A 4-fold site of Si is empty, 1.31 Å from the Mg and 3.40 Å from the C. Those two atoms are 2.83 Å apart. Of the host's other atoms, these have drawn together: O–O from 2.65 to 1.44 Å.", "energy_eV": {"HSE06": -889.382}, "of_which_Kumagai_Oba_correction_eV": 0, "nearest_atoms": ["Mg -0.43 -0.82 0.16", "C -0.32 1.82 -0.87", "O 0.09 1.09 0.02", "O 1.36 -1.90 0.05", "O 0.24 1.85 -2.05", "O -1.34 2.62 -0.70", "O 2.36 -1.11 0.71", "O -0.31 -1.34 1.99", "O -1.38 -0.72 -1.50"], "next_state_found": {"method": "HSE06", "higher_by_eV": {"HSE06": 0.26}, "net_spin_μB": 2, "structure": "One Mg lies 0.42 Å from a 4-fold site of Si, with 4 O at 1.83 to 2.01 Å. One C lies 0.83 Å from a 4-fold site of Si, with 3 O at 1.22 to 1.31 Å. Those two atoms are 3.02 Å apart. Its largest moments, in μB, are 0.93 on O, 0.80 on O and 0.11 on O."}}, {"method": "HSE06", "charge": -1, "stable_for_fermi_levels_eV": [2.5, 3.3], "net_spin_μB": 1, "structure": "One Mg lies on a 4-fold site of Si, with 4 O at 1.87 to 2.01 Å. One C lies 0.81 Å from a 4-fold site of Si, with 3 O at 1.21 to 1.32 Å. Those two atoms are 3.11 Å apart. Its largest moments, in μB, are 0.92 on O.", "energy_eV": {"HSE06": -886.883}, "of_which_Kumagai_Oba_correction_eV": 0.407, "nearest_atoms": ["Mg -1.36 0.13 0.74", "C 1.36 -0.13 -0.74", "O 0.55 -0.03 0.15", "O 1.08 -0.70 -1.89", "O 2.60 0.30 -0.61", "O -1.38 1.35 2.16", "O -1.98 -1.52 1.37", "O -2.36 0.79 -0.71", "O 0.51 2.07 -1.75"], "next_state_found": {"method": "HSE06", "higher_by_eV": {"HSE06": 0.18}, "net_spin_μB": 1, "structure": "One Mg lies on a 4-fold site of Si, with 4 O at 1.86 to 2.05 Å. One C lies 0.64 Å from a 4-fold site of Si, with 3 O at 1.22 to 1.31 Å. Those two atoms are 2.91 Å apart. Its largest moments, in μB, are 0.90 on O."}}, {"method": "HSE06", "charge": -2, "stable_for_fermi_levels_eV": [3.3, 7.78], "net_spin_μB": 0, "structure": "One C lies on a 4-fold site of Si, with 4 O at 1.27 to 1.44 Å. One Mg lies on a 4-fold site of Si, with 4 O at 1.89 to 1.93 Å. Those two atoms are 3.00 Å apart.", "energy_eV": {"HSE06": -883.58}, "of_which_Kumagai_Oba_correction_eV": 1.539, "nearest_atoms": ["C -0.47 1.13 0.87", "Mg 0.47 -1.13 -0.87", "O -0.56 0.32 -0.10", "O 0.86 1.34 1.35", "O -0.94 2.44 0.52", "O -1.20 0.72 2.04", "O 1.63 -1.78 0.48", "O 1.55 -0.63 -2.35", "O -0.64 -2.51 -1.56"], "next_state_found": {"method": "HSE06", "higher_by_eV": {"HSE06": 0.05}, "net_spin_μB": 0, "structure": "One Mg lies on a 4-fold site of Si, with 4 O at 1.88 to 1.93 Å. One C lies on a 4-fold site of Si, with 4 O at 1.27 to 1.44 Å. Those two atoms are 3.00 Å apart."}}], "search": {"charges_tried": [-4, -3, -2, -1, 0, 1, 2, 3, 4], "r2SCAN_relaxations_in_the_small_cell": 514, "r2SCAN_relaxations_in_the_main_cell": 76, "HSE06_relaxations": 31}, "host_crystal": {"lattice": "relaxed in r²SCAN", "primitive_cell_Å": ["4.9208 0.0000 0.0000", "-2.4604 4.2615 0.0000", "0.0000 0.0000 5.4165"], "atoms_Å": ["Si 2.3079 0.0000 3.6110", "Si -1.1539 1.9987 1.8055", "Si 1.3064 2.2628 0.0000", "O -1.0889 3.1153 2.9720", "O 0.3069 1.7608 1.1665", "O 0.7820 3.6469 4.7775", "O 3.2424 0.6146 2.4444", "O 1.3715 1.1462 4.2499", "O 2.7673 2.5007 0.6389"], "static_permittivity_in_r2SCAN_xx_yy_zz": [4.4, 4.4, 4.6], "supercells": {"small": {"atoms": 72, "nearest_image_Å": 10.1}, "main": {"atoms": 144, "nearest_image_Å": 13, "matrix": [[-2, 1, 0], [-2, -3, 0], [2, 1, 2]], "k_point": [0.23, -0.23, -0.25]}, "large": {"atoms": 288, "nearest_image_Å": 16.9}}}, "notes_on_the_results": {"notes_with_values_in_HSE06_unless_they_name_another_method": ["C_Si–Mg_Si(+2) is metastable: in r²SCAN the same atoms are 1.05 eV lower as another defect, which isn't counted and wasn't itself searched. There: One O lies between the sites, with 1 O at 1.35 Å and 1 Si at 1.71 Å. One O lies 0.79 Å from a 4-fold site of Si, with 2 O at 1.35 to 1.57 Å. One Mg lies between the sites, with 4 O at 1.84 to 2.07 Å. One C lies 0.60 Å from a 4-fold site of Si, with 3 O at 1.27 to 1.29 Å. A 2-fold site of O is empty, 1.18 Å from the O, 1.53 Å from the O and 3.46 Å from the Mg. A 2-fold site of O is empty, 2.77 Å from the O, 1.77 Å from the O and 3.45 Å from the Mg. The two empty sites are 2.62 Å apart.", "C_Si–Mg_Si(+2) has more of the host's atoms off their sites than at -2, so its further carriers may be held by the rearranged host as much as by the defect.", "C_Si–Mg_Si(+1) has more of the host's atoms off their sites than at -2, so its further carriers may be held by the rearranged host as much as by the defect.", "In r²SCAN, at some Fermi levels, the atoms of C_Si–Mg_Si are lower as another defect of charge +2, which isn't counted. There: One O lies between the sites, with 1 O at 1.35 Å and 1 Si at 1.71 Å. One O lies 0.79 Å from a 4-fold site of Si, with 2 O at 1.35 to 1.57 Å. One Mg lies between the sites, with 4 O at 1.84 to 2.07 Å. One C lies 0.60 Å from a 4-fold site of Si, with 3 O at 1.27 to 1.29 Å. A 2-fold site of O is empty, 1.18 Å from the O, 1.53 Å from the O and 3.46 Å from the Mg. A 2-fold site of O is empty, 2.77 Å from the O, 1.77 Å from the O and 3.45 Å from the Mg. The two empty sites are 2.62 Å apart.", "C_Si–Mg_Si(+1) has a state in which atoms of the host have joined or left their sites, which isn't counted, whether the host or a guest holds the further holes. It would lie under the less positive charges for a Fermi level below 2.04 eV. The state that is given lies 0.82 eV above it.", "C_Si–Mg_Si(+2) has a state in which atoms of the host have joined or left their sites, which isn't counted, whether the host or a guest holds the further holes. It would lie under the less positive charges for a Fermi level below 1.41 eV. The state that is given lies 1.09 eV above it.", "C_Si–Mg_Si(+3) has a state in which atoms of the host have joined or left their sites, which isn't counted, whether the host or a guest holds the further holes. It would lie under the less positive charges for a Fermi level below 1.14 eV.", "C_Si(-2) has more electrons than such parts usually hold, near the conduction band, so some may be the host's own.", "C_Si(-2) has a state in which atoms of the host have left their sites, which isn't counted, whether the host or a guest holds the further electrons. It would lie under the more positive charges for a Fermi level above 7.39 eV. The state that is given lies 0.45 eV above it.", "C_Si(+2) has a state in which atoms of the host have joined or left their sites, which isn't counted, whether the host or a guest holds the further holes. It would lie under the less positive charges for a Fermi level below 0.59 eV.", "Mg_Si(+1) has more of the host's atoms off their sites than at -2, so its further carriers may be held by the rearranged host as much as by the defect.", "Mg_Si(+1) wasn't searched in full, and its shape wasn't carried to further charges or to pairs, so a pair's binding against it may be too weak.", "Mg_Si(0) has more of the host's atoms off their sites than at -2, so its further carriers may be held by the rearranged host as much as by the defect.", "Mg_Si(+2) has a state in which atoms of the host have joined or left their sites to take the further holes, which isn't counted. It would lie under the less positive charges for a Fermi level below 1.37 eV."]}, "run_times": ["search of many r²SCAN relaxations, four at a time, in the small cell, 12 runs (72 atoms): 774 to 2,332 s each on 16 vCPUs (AMD EPYC, Intel Xeon).", "r²SCAN relaxation, in the main cell, 77 runs: 29 to 408 s each on 8 vCPUs (AMD EPYC, Intel Xeon).", "HSE06 band edges, in the primitive cell (9 atoms): 14 s on 32 vCPUs (AMD EPYC).", "r²SCAN band edges, in the primitive cell, 2 runs (9 atoms): 5 to 16 s each on 32 vCPUs (AMD EPYC).", "HSE06 relaxation, in the main cell, 32 runs: 5 to 24 s each on one H100.", "r²SCAN relaxation, in the large cell: 27 s on 32 vCPUs (AMD EPYC).", "r²SCAN relaxation, in the large cell, 5 runs: 6 to 11 s each on one H100.", "PBE0 relaxation, in the main cell, 6 runs: 5 to 9 s each on one H100.", "PBE0 band edges, in the primitive cell (9 atoms): 12 s on 32 vCPUs (AMD EPYC)."]}